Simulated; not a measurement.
{"formula": "AgScS2", "space_group": "R-3m", "property": "refractive index and optical absorption", "method": {"name": "r²SCAN by independent particles, moved to HSE06's gap, without excitons, local fields, phonons or spin–orbit coupling", "program": "dft", "known_error": "In our tests on 54 crystals with direct gaps over 1.2 eV, it missed the refractive index measured below the gap by 3% on average, while Abbe numbers were about a quarter too high, and absorption near the edge was often only half the measured."}, "notes": ["The onsets share the error of HSE06's gap. In our tests on 80 compounds of Cu or Ag, HSE06 missed the measured gap by 0.35 eV on average, and was usually too narrow.", "Coordinates of k are in the reciprocal axes of the conventional cell.", "The remaining notes are on the crystal's structure and ground state.", "r²SCAN puts Cu's and Ag's filled d levels too high, so such a compound's gap is typically 0.6 to 1.1 eV too narrow, and can close."], "caution": "Some of these results are doubtful; see the notes after them.", "structure": {"cell": {"a": 3.769, "c": 18.953}, "sites": [["Ag", "3a", 0, 0, 0], ["Sc", "3b", 0, 0, 0.5], ["S", "6c", 0, 0, 0.2416]], "relaxed_in": "r²SCAN", "starting_structure": "a calculated one from the Alexandria database"}, "values": {"refractive_index_at_long_wavelengths": 2.68, "electronic_permittivity": 7.17, "refractive_index_at_589_nm": 2.89, "refractive_index_at_589_nm_by_polarisation": {"across c": 2.93, "along c": 2.81}, "birefringence_at_long_wavelengths": 0.074, "birefringence_at_589_nm": 0.119, "abbe_number": null, "onset_of_direct_absorption_at_1_per_μm_eV": 3.0, "onset_above_band_gap_eV": 0.54, "onset_of_direct_absorption_at_10_per_μm_eV": 3.22, "direct_absorption_at_589_nm_per_μm": 0, "efficiency_of_an_ideal_solar_cell_0.5_μm_thick_by_direct_absorption_percent": 3.8}, "ground_state": {"method": "r²SCAN", "program": "dft", "energy_above_hull_meV_per_atom": 29, "magnetic_order": "none"}, "notes_on_the_results": {"notes": ["Every transition is moved up by 0.85 eV, which makes the least direct gap 2.93 eV, as in HSE06. The band gap in HSE06 is 2.46 eV, and without phonons nothing is absorbed between the two.", "The transition across r²SCAN's least direct gap, at a point near k = (0, 0.3, 0.53), is weak: its Kane energy 2|p|²/m is 0.06 eV, as a mean over polarisations (0.08 across c and 0.02 along c). The first transition at that point whose mean Kane energy is 1 eV or more lies 0.48 eV higher.", "The polarisations' onsets lie close together: their spread, from where one reaches 1 per μm to where all do, is 0.03 eV.", "Up to 10 eV, the mean ε₂, smoothed by 0.1 eV, has peaks of 7.3 at 3.6 eV and 12 at 5.3 eV.", "The mean index rises by 0.2048 from 656 to 486 nm, for an Abbe number of 9.2, which doesn't count, since with phonons the crystal would absorb some of that light across its indirect gap.", "Sunlight (AM1.5G) offers 6.7 mA/cm² above the band gap of 2.46 eV, of which a film 500 nm thick on a mirror, with no reflection at its front, absorbs 2.0 by direct transitions. With only the radiative loss of a perfect absorber with that gap, a film's efficiency would be 3.8%. With so indirect a gap a real film also absorbs with a phonon's help, as silicon does, and could be far more efficient.", "The remaining notes are on the crystal's structure and ground state.", "The crystal's relaxation began in space group C2/m with 4 atoms in the primitive cell, and ended within 0.03 Å of the higher symmetry of space group R-3m.", "The crystal lies 29 meV per atom above another structure of this formula, one from Alexandria in space group C2."]}, "run_times": {"this_property": ["HSE06 single point with band energies (4 atoms, 108 k-points, bands at 8 k-points): 6 s on 16 vCPUs (AMD EPYC).", "r²SCAN single point with independent-particle optics (4 atoms, 240 k-points, 60-point k-mesh for the optics, 42 bands, k·p interpolation between the k-points): 37 s on 4 vCPUs (Intel Xeon).", "r²SCAN single point with independent-particle optics (4 atoms, 240 k-points, 1 k-point for the optics, 13 empty bands): 13 s on 4 vCPUs (Intel Xeon).", "Together these used 4.9 vCPU-minutes."]}}